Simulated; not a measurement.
{"formula": "AgHfSi2O7", "space_group": "C2", "property": "orbital make-up of the electronic states", "method": {"name": "r²SCAN, with Löwdin's projections of the states", "program": "our DFT code", "known_error": "In our tests on 61 crystals, our DFT code and VASP agreed within 0.05 eV on a centre and 1 point on a share nine times in ten, but another choice of orbitals often changes a share by 10 to 60% of itself, and typically moves a centre by 0.1 eV, or by 0.3 for an early metal's d and 0.7 for a metal's p."}, "notes": ["Our DFT code projects the states on free atoms' orbitals, made orthogonal by Löwdin's method, and our own script averages over energy, so counts and shares are approximate.", "A shell's centre is the mean energy of the middle 80% of its filled states, over all its element's atoms, and its marks are the means around their 10% and 90% points. Its count includes its share of the bonds, so a formally empty shell has one too.", "What a shell has below the lowest energy that is counted, as in the 2s bands of N, O and F, is left out, so its count can be short.", "Energies are from the valence-band top, and states are counted down to −12 eV. A shell may have gaps between its marks, so its centre is a mean and needn't be a level. Weight in a distant band can pull a mark far out, and the centre too.", "The shares of the highest filled and the lowest empty state are means over any states that are degenerate with them. Those within 0.3 eV can differ, since a flatter band nearby can outweigh that state.", "The rest of the states lies in shells that aren't named, such as most elements' outer s, or in no orbital, as between the atoms. Most metals' empty p shells aren't projected on, so their neighbours' counts and shares take in part of that weight.", "These states are calculated without spin–orbit coupling, which would split Hf 5d.", "The remaining notes are on the crystal's structure and ground state.", "r²SCAN can choose the wrong magnetic order, or give one to a crystal that really has none."], "caution": "The crystal's structure or ground state is in some doubt; see the notes after the results.", "values": {"filled_shells": {"Ag 4d": {"electrons_per_atom": 9.4, "centre_eV": -2.42, "lower_mark_eV": -4.6, "upper_mark_eV": -0.7}, "Hf 5d": {"electrons_per_atom": 1.7, "centre_eV": -3.77, "lower_mark_eV": -5.8, "upper_mark_eV": -1.4}, "Si 3p": {"electrons_per_atom": 0.9, "centre_eV": -4.5, "lower_mark_eV": -6.3, "upper_mark_eV": -2.0}, "O 2p": {"electrons_per_atom": 5.1, "centre_eV": -2.87, "lower_mark_eV": -5.8, "upper_mark_eV": -0.7}}, "shares_within_0.3_eV_of_the_valence_band_top_percent": {"O 2p": 66, "Ag 4d": 30, "Hf 5d": 1, "Si 3p": 1, "the rest": 3}, "shares_within_0.3_eV_of_the_conduction_band_bottom_percent": {"Ag 4d": 47, "O 2p": 46, "Si 3p": 1, "Hf 5d": 1, "the rest": 4}, "shares_of_the_highest_filled_state_percent": {"O 2p": 68, "Ag 4d": 28, "the rest": 3}, "shares_of_the_lowest_empty_state_percent": {"Ag 4d": 51, "O 2p": 42, "Si 3p": 1, "Hf 5d": 1, "the rest": 5}}, "structure": {"cell": {"a": 6.818, "b": 8.541, "c": 4.752, "beta": 103.63}, "sites": [["Ag", "2a", 0, 0, 0], ["Hf", "2a", 0, 0.617, 0], ["Si", "4c", 0.204, 0.2898, 0.414], ["O", "2b", 0, 0.229, 0.5], ["O", "4c", 0.1215, 0.8006, 0.2857], ["O", "4c", 0.1699, 0.4562, 0.2519], ["O", "4c", 0.2444, 0.6532, 0.8011]], "relaxed_in": "r²SCAN", "starting_structure": "a calculated one from the Open Quantum Materials Database"}, "ground_state": {"method": "r²SCAN", "program": "our DFT code", "energy_above_hull_meV_per_atom": 63, "magnetic_order": "antiferromagnetic"}, "notes_on_the_results": {"notes": ["The remaining notes are on the crystal's structure and ground state.", "Without a U, the gap in r²SCAN of a compound with moments on an open d shell can be several times too narrow."]}, "run_times": {"this_property": ["Our DFT code, r²SCAN single point with density of states (22 atoms, 140 k-points, 756-point k-mesh for the density of states, spin-polarised): 1.8 min on 16 vCPUs (AMD EPYC)."]}}